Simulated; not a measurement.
{"formula": "LaRuIrGe2", "space_group": "I-4m2", "property": "Bader charges", "method": {"name": "r²SCAN, with Bader's analysis of the density", "program": "our DFT code", "known_error": "In our tests on over 100 crystals, our DFT code's and VASP's mean charges of an element differed by 0.01 e in the median, and by about 0.3 e at most, in perchlorates, where our DFT code's match a calculation with all the electrons."}, "notes": ["A Bader charge is not an oxidation state: in a salt it's usually smaller, and in an alloy it also counts how the atoms share the space.", "Our own script averages the atoms' charges, and gives any maximum of the density on a bond between two like atoms of a non-metal or metalloid to those atoms.", "Electrons between the atoms, as in an electride, count as an atom's unless the density has a maximum there.", "The values leave out spin–orbit coupling."], "structure": {"cell": {"a": 4.257, "c": 10.348}, "sites": [["La", "2a", 0, 0, 0], ["Ru", "2c", 0, 0.5, 0.25], ["Ir", "2d", 0, 0.5, 0.75], ["Ge", "4e", 0, 0, 0.3682]], "relaxed_in": "r²SCAN", "starting_structure": "a calculated one from the Materials Project"}, "values": {"mean_charges_e": {"La": 1.61, "Ru": -0.48, "Ir": -1.03, "Ge": -0.05}, "mean_basin_volumes_Å3": {"La": 20.9, "Ru": 18.5, "Ir": 21.4, "Ge": 16.5}}, "ground_state": {"method": "r²SCAN", "program": "our DFT code", "energy_above_hull_meV_per_atom": 0, "magnetic_order": "none"}, "run_times": {"this_property": ["Our DFT code, r²SCAN single point with Bader charges (5 atoms, 972 k-points): 20 s on 4 vCPUs (AMD EPYC)."]}}